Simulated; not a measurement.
{"formula": "ZrCo4Cu", "space_group": "F-43m", "property": "relaxed structure and formation energy", "method": {"name": "r²SCAN", "program": "dft", "known_error": "On magnetic metals in our tests, it missed measured formation enthalpies by 0.08 eV per atom and volumes by 2% on average. Its competing phases and elements may have used any of our builds. Put on one zero, their energies agreed within 0.13 meV per atom in nine of ten, but about one magnetic run in fifty ended in another state."}, "notes": ["A learned potential took the relaxation's first steps, and DFT finished it. No distortion of lower symmetry was looked for, except any that an order of spins or orbitals brings, so the crystal may be unstable against one.", "The hull is built from a list of measured and predicted phases of these elements, in the same method. Most of those were relaxed by a learned potential and then loosely by DFT, which in a few left the potential's cell as it was.", "In our tests the cohesive energies of 22 transition metals missed by 0.4 eV per atom on average, and a compound carries its elements' errors in proportion.", "The states at the Fermi level are averaged over about 0.1 eV.", "The formation energy is relative to ω-Zr (lower in r²SCAN than its usual form), ferromagnetic fcc Co (lower in r²SCAN than its usual form) and fcc Cu.", "Our list of phases has no other structure of this formula, so none was compared.", "r²SCAN puts the magnetic metals Cr, Fe and Co too low in energy beside many of their compounds, so one that has been made can seem unstable, most of all where that element is among its competing phases. In our tests, the formation energies of CoSb, Co₂P, Zr₂Co, HfCo₂, FeGe, FeSi and Cr₃Si lay about 0.1 to 0.2 eV per atom above measured ones, but those of Pt's alloys with Cr or Fe (CrPt₃, FePt, FePt₃ and Fe₃Pt) lay about as far below.", "r²SCAN can give a metal moments that are too large, or that the real one lacks, and can choose the wrong order."], "values": {"formation_energy_eV_per_atom": -0.102, "energy_above_hull_meV_per_atom": 57, "cohesive_energy_eV_per_atom": 4.85, "band_gap_eV": 0.0, "states_at_fermi_level_per_eV_per_atom": 1.02, "unenhanced_sommerfeld_coefficient_mJ_per_K2_per_mol_of_atoms": 2.41, "density_g_per_cm3": 8.49, "volume_Å3_per_atom": 12.73, "magnetic_order": "ferromagnetic", "kind_of_order_is_decided_in_this_method": true, "net_moment_μB_per_formula_unit": 5.67, "dimensions_of_bonding": 3, "is_polar": false, "nearest_neighbours_Å": {"Co–Co": 2.38, "Co–Cu": 2.79, "Zr–Co": 2.79}, "neighbours": {"Zr": "12 Co at 2.79 Å and 4 Cu at 2.92 Å", "Co": "6 Co at 2.38 Å, 3 Cu at 2.79 Å and 3 Zr at 2.79 Å [icosahedron]", "Cu": "12 Co at 2.79 Å and 4 Zr at 2.92 Å"}, "lowest_mixture_of_other_formulas": [{"formula": "Zr6Co23", "space_group": "Fm-3m", "share_of_atoms": 0.403, "formation_energy_eV_per_atom": -0.195, "structure_is_from": "the Materials Project"}, {"formula": "Zr2Co3Cu4", "space_group": "Fmmm", "share_of_atoms": 0.375, "formation_energy_eV_per_atom": -0.216, "structure_is_by_analogy": true}, {"formula": "Co", "share_of_atoms": 0.222}], "energy_above_that_mixture_meV_per_atom": 57}, "structure": {"cell": {"a": 6.735}, "sites": [["Zr", "4a", 0, 0, 0], ["Co", "16e", 0.625, 0.625, 0.625], ["Cu", "4c", 0.25, 0.25, 0.25]], "relaxed_in": "r²SCAN", "before_relaxation": {"source": "a calculated one from the Alexandria database", "space_group": "F-43m", "cell": {"a": 6.761}, "sites": [["Zr", "4a", 0, 0, 0], ["Co", "16e", 0.6243, 0.6243, 0.6243], ["Cu", "4c", 0.25, 0.25, 0.25]]}}, "run_times": {"relaxation_and_ground_state": ["The learned potential PET-OMat, first guess at the structure, which DFT may not use (6 atoms): 8 s on 4 vCPUs (Intel Xeon).", "r²SCAN single point, 2 runs (6 atoms, spin-polarised): 10 s (432 k-points, light settings) and 12 s (5×5×5 k-mesh) on 4 vCPUs (AMD EPYC).", "r²SCAN relaxation (6 atoms, 8×8×8 k-mesh, spin-polarised, 6 steps): 30 s on 4 vCPUs (Intel Xeon).", "r²SCAN relaxation, 2 runs (12 atoms, 256 k-points, spin-polarised): 14 s (6 steps) and 21 s (4 steps) on 16 vCPUs.", "r²SCAN single point, 10 runs: from 3 s (6 atoms, 432 k-points, light settings) to 21 s (12 atoms, 216 k-points, spin-polarised, light settings) on 4 vCPUs (AMD EPYC), summing to 2.2 min.", "r²SCAN single point, 2 runs (12 atoms, spin-polarised): 16 s (578 k-points) and 22 s (784 k-points) on 16 vCPUs (AMD EPYC).", "r²SCAN single point with band energies (6 atoms, 11×11×11 k-mesh, bands at 108 k-points, spin-polarised): 17 s on 4 vCPUs (AMD EPYC).", "Together these used 33 vCPU-minutes."]}}